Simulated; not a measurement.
{"formula": "Cs2LiLa(BO3)2", "space_group": "Pbcm", "property": "spin–orbit splittings at the band edges", "method": {"name": "r²SCAN with spin–orbit coupling", "program": "dft", "known_error": "In our tests on 11 semiconductors with no atom heavier than tellurium, r²SCAN's split-off energies were typically 5% under the measured ones (in Carrier and Wei, arXiv:cond-mat/0403409), while its gaps are usually too narrow, and its spin splittings have had only one test against measurement (Sakano et al., arXiv:1205.3005)."}, "notes": ["The bands, and so the gap, were made self-consistent with spin–orbit coupling, with no atom moved.", "The crystal has an inversion, which with time reversal keeps every level twofold, so no band's spins are split.", "The remaining notes are on the crystal's structure and ground state.", "The gap in r²SCAN is typically 20 to 30% too narrow, by our tests."], "values": {"r²SCAN_gap_without_the_coupling_eV": 4.99, "r²SCAN_gap_with_the_coupling_eV": 5.0, "valence_top_at": "Γ", "conduction_bottom_at": "Γ", "valence_spin_splitting_meV": 0, "valence_spin_splitting_coefficient_α_eV_Å": 0, "conduction_spin_splitting_meV": 0, "conduction_spin_splitting_coefficient_α_eV_Å": 0}, "structure": {"cell": {"a": 7.301, "b": 10.066, "c": 10.416}, "sites": [["Cs", "8e", 0.2253, 0.0763, 0.0533], ["Li", "4d", 0.055, 0.3373, 0.25], ["La", "4d", 0.3561, 0.7253, 0.25], ["B", "4c", 0.8169, 0.25, 0], ["B", "4d", 0.3434, 0.4289, 0.25], ["O", "4c", 0.626, 0.25, 0], ["O", "4d", 0.191, 0.51, 0.25], ["O", "4d", 0.3194, 0.2924, 0.25], ["O", "4d", 0.484, 0.9839, 0.25], ["O", "8e", 0.094, 0.7115, 0.6101]], "relaxed_in": "r²SCAN", "starting_structure": "a measured one from the Crystallography Open Database"}, "ground_state": {"method": "r²SCAN", "program": "dft", "energy_above_hull_meV_per_atom": 0, "magnetic_order": "none"}, "notes_on_the_results": {"notes": ["Without the coupling, neither edge is a threefold level that lies clear of the other bands, so no split-off energy is given."]}, "run_times": {"this_property": ["r²SCAN+SOC single point with band energies (48 atoms, 16 k-points, with a search for the band edges over many further k-points): 52 s on 16 vCPUs (AMD EPYC)."]}}